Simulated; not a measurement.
{"material": "Al0.83Sc0.17N with Gd on 12.5% of the cation sites, stress-free", "series": ["Wurtzites with 6 Gd on cation sites, in a cell of 48 formula units, stress-free: the host changes", "Al0.83Sc0.17N with 6 X on cation sites, in a cell of 48 formula units, stress-free: the element X changes", "Al0.83Sc0.17N with n Gd on cation sites, in a cell of 48 formula units, stress-free: the number n changes"], "method": "Plane-wave PAW DFT in our DFT code, with static nuclei, in a neutral periodic cell of 48 formula units, Al34Sc8Gd6N48. Structures were searched with the learned potential PET-MAD, which also proposed the steps, and relaxed on r²SCAN+rVV10's forces at the k-point (¼, ¼, ¼). Values in r²SCAN, PBEsol and LDA are each relaxed again in that functional, on its own lattice, and HSE06's are single points on the r²SCAN+rVV10 structures. Energies, gaps and charges are taken on four k-points that include Γ, after a search for lower electronic states, which also tries spin in the main method, and in the others if the gap is narrow. A gap is between the last filled and the first empty level there, a defect's included. The smooth cutoff is centred at 570 eV, or 510 eV in HSE06. The cell's size and c/a are free, and it keeps its hexagonal or cubic shape. The cations are in one fixed quasi-random arrangement. The 4f shell of Gd is held in the core. Coordinations are Hoppe's effective ones, with their weighted bond lengths. The layered structure is the wurtzite's own cell, relaxed with each column's mean buckling held at zero, so it needn't be a minimum. Rock salt and zinc blende have a quasi-random arrangement of their own. Two cells' levels are lined up by the mean electrostatic potential at their N atoms. There is no vibrational, surface or interface energy.", "known_errors": ["The checks against measurements give mean differences, for r²SCAN+rVV10 unless another method is named. Our marks were set beforehand. A value's is in brackets, and changes between compositions or stresses have to be within 50% of their size, with 80% going the right way.", "The lattice constant a, against AlScN and GaScN films: 0.8% off on 13 values (mark 1%); the changes are 31% off; 9 of 9 go the right way. This met our marks.", "The ratio c/a, against AlScN, AlBN, GaScN and ZnMgO films: 0.9% off on 20 values (mark 1.5%); the changes are 33% off; 12 of 12 go the right way. This met our marks.", "The HSE06 gap, against AlScN, AlBN, AlYN and ZnMgO films: 12% off on 13 values (mark 10%); the changes are 39% off; 7 of 8 go the right way. This missed our marks.", "The dopant's share past which rock salt is lower than wurtzite, against where it first appears in films: 33% off on 4 values (mark 25%). This missed our marks. It's 49% against 35 to 40% in AlScN, 37% against 58% in ZnMgO, and 19% against 30% in AlCrN.", "Other dopants weren't checked, nor the effects of vacancies or strain.", "VASP's r²SCAN+rVV10 differs by 1% on 7 energies (of 339 meV per formula unit on average).", "In undoped crystals, on 33 energies (of 350 meV per formula unit on average), the differences from the RPA are 3% for r²SCAN+rVV10, 5% for r²SCAN, 9% for PBEsol, 6% for LDA and 4% for HSE06.", "A doped cell's stress-free phases are searched twice, the second time harder. So a lower form may remain.", "Another quasi-random arrangement of the dopants changed 36 energies between phases by 5% on average, and 27 meV per formula unit at most."], "energy_over_the_wurtzite_phase_meV_per_formula_unit": {"layered hexagonal (held flat)": {"r²SCAN+rVV10": 163.4, "r²SCAN": 172.9, "PBEsol": 121.8, "LDA": 118.0, "HSE06": 160.5, "methods_agree_on_the_sign": "yes"}, "rock salt": {"r²SCAN+rVV10": 261.7, "r²SCAN": 302.7, "PBEsol": 178.7, "LDA": 165.4, "HSE06": 269.5, "methods_agree_on_the_sign": "yes"}, "zinc blende": {"r²SCAN+rVV10": 93.9, "r²SCAN": 93.2, "PBEsol": 89.3, "LDA": 91.4, "HSE06": 98.7, "methods_agree_on_the_sign": "yes"}}, "lowest_of_these": {"r²SCAN+rVV10": "wurtzite", "r²SCAN": "wurtzite", "PBEsol": "wurtzite", "LDA": "wurtzite", "HSE06": "wurtzite"}, "changes": {"from": "AlN with Sc on 16.7% of the cation sites, stress-free", "the layered hexagonal (held flat) phase's energy over the wurtzite phase's, in meV per formula unit": {"r²SCAN+rVV10": 20.7, "r²SCAN": 19.6, "PBEsol": 16.5, "LDA": 20.0, "HSE06": 19.9, "methods_agree_on_the_sign": "yes"}, "the rock salt phase's energy over the wurtzite phase's, in meV per formula unit": {"r²SCAN+rVV10": 55.3, "r²SCAN": 52.6, "PBEsol": 60.3, "LDA": 65.8, "HSE06": 65.2, "methods_agree_on_the_sign": "yes"}, "the zinc blende phase's energy over the wurtzite phase's, in meV per formula unit": {"r²SCAN+rVV10": 17.8, "r²SCAN": 17.4, "PBEsol": 18.6, "LDA": 18.8, "HSE06": 18.4, "methods_agree_on_the_sign": "yes"}, "the wurtzite phase's gap, in eV": {"r²SCAN+rVV10": -0.74, "r²SCAN": -0.73, "PBEsol": -0.71, "LDA": -0.62, "HSE06": -0.87, "methods_agree_on_the_sign": "yes"}, "the wurtzite phase's last filled and first empty levels, in eV": {"HSE06": [0.29, -0.58]}}, "phases": {"wurtzite": {"search": "PET-MAD relaxed 51 starts, of which 51 kept this phase, and r²SCAN+rVV10 refined 2.", "r²SCAN+rVV10": {"a_A": 3.282, "c_A": 5.07, "c_over_a": 1.545, "mean_u": 0.3922, "least_and_most_buckling_of_a_column_A": [0.3, 0.67], "volume_per_cation_site_A3": 23.64, "by_element": {"Al": {"coordination": 3.9, "bond_A": 1.912, "bader_charge_e": 2.49}, "Gd": {"coordination": 4.1, "bond_A": 2.236, "bader_charge_e": 1.86}, "Sc": {"coordination": 3.9, "bond_A": 2.081, "bader_charge_e": 1.88}, "N": {"coordination": 3.6, "bond_A": 1.946, "bader_charge_e": -2.31}}}, "r²SCAN": {"a_A": 3.285, "c_A": 5.085}, "PBEsol": {"a_A": 3.286, "c_A": 5.059}, "LDA": {"a_A": 3.262, "c_A": 5.01}, "gap_eV": {"r²SCAN+rVV10": 3.52, "r²SCAN": 3.55, "PBEsol": 3.03, "LDA": 3.11, "HSE06": 4.29}}, "layered hexagonal (held flat)": {"r²SCAN+rVV10": {"a_A": 3.453, "c_A": 4.383, "c_over_a": 1.269, "mean_u": 0.5, "least_and_most_buckling_of_a_column_A": [0.0, 0.0], "volume_per_cation_site_A3": 22.64, "by_element": {"Al": {"coordination": 4.3, "bond_A": 1.972, "bader_charge_e": 2.5}, "Gd": {"coordination": 4.8, "bond_A": 2.254, "bader_charge_e": 1.84}, "Sc": {"coordination": 4.7, "bond_A": 2.116, "bader_charge_e": 1.88}, "N": {"coordination": 4.2, "bond_A": 2.011, "bader_charge_e": -2.32}}}, "r²SCAN": {"a_A": 3.458, "c_A": 4.393}, "PBEsol": {"a_A": 3.461, "c_A": 4.365}, "LDA": {"a_A": 3.434, "c_A": 4.324}, "gap_eV": {"r²SCAN+rVV10": 1.91, "r²SCAN": 1.94, "PBEsol": 1.53, "LDA": 1.46, "HSE06": 2.68}, "last_filled_and_first_empty_levels'_shifts_from_the_wurtzite_phase_eV": {"HSE06": [1.12, -0.5]}}, "rock salt": {"search": "PET-MAD relaxed 51 starts, of which 51 kept this phase, and r²SCAN+rVV10 refined 2.", "r²SCAN+rVV10": {"a_A": 4.297, "volume_per_cation_site_A3": 19.83, "by_element": {"Al": {"coordination": 5.4, "bond_A": 2.05, "bader_charge_e": 2.51}, "Sc": {"coordination": 5.7, "bond_A": 2.179, "bader_charge_e": 1.89}, "Gd": {"coordination": 5.8, "bond_A": 2.317, "bader_charge_e": 1.88}, "N": {"coordination": 5.2, "bond_A": 2.086, "bader_charge_e": -2.33}}}, "r²SCAN": {"a_A": 4.307}, "PBEsol": {"a_A": 4.29}, "LDA": {"a_A": 4.254}, "gap_eV": {"r²SCAN+rVV10": 1.53, "r²SCAN": 1.6, "PBEsol": 1.08, "LDA": 0.98, "HSE06": 2.28}, "last_filled_and_first_empty_levels'_shifts_from_the_wurtzite_phase_eV": {"HSE06": [1.01, -1.0]}}, "zinc blende": {"search": "PET-MAD relaxed 51 starts, of which 51 kept this phase, and r²SCAN+rVV10 refined 2.", "r²SCAN+rVV10": {"a_A": 4.563, "volume_per_cation_site_A3": 23.76, "by_element": {"Al": {"coordination": 4.0, "bond_A": 1.915, "bader_charge_e": 2.48}, "Sc": {"coordination": 4.0, "bond_A": 2.074, "bader_charge_e": 1.86}, "Gd": {"coordination": 4.0, "bond_A": 2.232, "bader_charge_e": 1.83}, "N": {"coordination": 3.7, "bond_A": 1.95, "bader_charge_e": -2.29}}}, "r²SCAN": {"a_A": 4.571}, "PBEsol": {"a_A": 4.566}, "LDA": {"a_A": 4.529}, "gap_eV": {"r²SCAN+rVV10": 3.14, "r²SCAN": 3.17, "PBEsol": 2.69, "LDA": 2.69, "HSE06": 3.89}, "last_filled_and_first_empty_levels'_shifts_from_the_wurtzite_phase_eV": {"HSE06": [-0.07, -0.47]}}}, "r²SCAN+rVV10_structure_of_the_wurtzite_phase": {"cell_A": [[9.845, 0.0, 0.0], [0.0, 11.368, 0.0], [0.0, 0.0, 10.14]], "fractional_positions": {"Al": "0.0055 0.9994 0.0036; 0.1676 0.2415 0.0126; 0.9945 0.1578 0.2472; 0.1682 0.4091 0.2453; 0.9914 0.0016 0.4998; 0.0007 0.1508 0.7573; 0.0065 0.4916 0.0129; 0.1705 0.7581 0.9959; 0.1643 0.9276 0.2501; 0.0067 0.5107 0.5027; 0.1590 0.7611 0.5093; 0.0002 0.6779 0.7640; 0.1636 0.9219 0.7530; 0.3283 0.9971 0.0043; 0.4936 0.2470 0.9993; 0.3436 0.1629 0.2446; 0.5032 0.4027 0.2602; 0.5092 0.2370 0.5006; 0.3347 0.1515 0.7593; 0.3313 0.4943 0.0203; 0.4929 0.7614 0.9999; 0.5050 0.9248 0.2508; 0.5000 0.7553 0.5030; 0.4998 0.9200 0.7509; 0.8398 0.2427 0.0027; 0.6651 0.1642 0.2513; 0.6705 0.0045 0.5016; 0.8300 0.2353 0.5020; 0.6673 0.1584 0.7488; 0.8317 0.7640 0.9957; 0.8292 0.9319 0.2488; 0.6597 0.4978 0.5029; 0.6647 0.6828 0.7619; 0.8381 0.9212 0.7581", "Gd": "0.1698 0.2422 0.4876; 0.1743 0.4137 0.7620; 0.0021 0.6747 0.2339; 0.8394 0.4113 0.7308; 0.6615 0.4952 0.9870; 0.8198 0.7524 0.5068", "Sc": "0.3392 0.9894 0.4916; 0.4949 0.4083 0.7311; 0.3341 0.6811 0.2425; 0.3384 0.5124 0.4739; 0.3365 0.6765 0.7437; 0.6639 0.0039 0.9922; 0.8343 0.4031 0.2578; 0.6555 0.6704 0.2383", "N": "0.0007 0.0004 0.1901; 0.1686 0.2396 0.2061; 0.9781 0.1558 0.4314; 0.1563 0.4307 0.4346; 0.9991 0.9946 0.6915; 0.1674 0.2214 0.7096; 0.0035 0.1612 0.9486; 0.1707 0.4106 0.9835; 0.0073 0.4827 0.1953; 0.1792 0.7785 0.1774; 0.0137 0.6679 0.4529; 0.1471 0.9186 0.4385; 0.0099 0.5286 0.6879; 0.1534 0.7639 0.7000; 0.0018 0.6657 0.9596; 0.1661 0.9206 0.9415; 0.3349 0.0018 0.1971; 0.5036 0.2465 0.1891; 0.3635 0.1578 0.4273; 0.5130 0.3986 0.4524; 0.3329 0.9931 0.6990; 0.4989 0.2247 0.6883; 0.3322 0.1597 0.9516; 0.4656 0.4025 0.9372; 0.3403 0.4887 0.2134; 0.4966 0.7727 0.1831; 0.3278 0.6990 0.4543; 0.5238 0.9109 0.4391; 0.3417 0.5108 0.6737; 0.5156 0.7644 0.6902; 0.3331 0.6616 0.9604; 0.4826 0.9168 0.9378; 0.6627 0.0072 0.1962; 0.8314 0.2302 0.1893; 0.6686 0.1645 0.4414; 0.8341 0.4145 0.4737; 0.6685 0.9957 0.7001; 0.8367 0.2160 0.6863; 0.6661 0.1836 0.9362; 0.8604 0.4023 0.9558; 0.6569 0.4880 0.2059; 0.8169 0.7761 0.1864; 0.6327 0.6503 0.4407; 0.8301 0.9369 0.4364; 0.6559 0.5231 0.7011; 0.8342 0.7567 0.7282; 0.6614 0.6927 0.9500; 0.8480 0.9230 0.9434"}}, "run_times": ["one phase's search with PET-MAD, and its r²SCAN+rVV10 relaxations in our DFT code, 6 runs (96 atoms): 92 to 244 s each on 8 vCPUs (AMD EPYC).", "one route's r²SCAN+rVV10 relaxations and elastic bands in our DFT code, with starts and steps from PET-MAD (96 atoms): 891 s on 8 vCPUs (Intel Xeon).", "r²SCAN+rVV10 single points in our DFT code, with a search for lower electronic states and Bader charges (96 atoms): 1,120 s on 8 vCPUs (AMD EPYC).", "the phases, bands and saddle relaxed again in r²SCAN, in our DFT code, with steps from PET-MAD (96 atoms): 960 s on 8 vCPUs (Intel Xeon).", "r²SCAN single points in our DFT code, with a search for lower electronic states (96 atoms): 440 s on 8 vCPUs (Intel Xeon).", "the phases, bands and saddle relaxed again in PBEsol, in our DFT code, with steps from PET-MAD (96 atoms): 1,081 s on 8 vCPUs (Intel Xeon).", "PBEsol single points in our DFT code, with a search for lower electronic states (96 atoms): 262 s on 8 vCPUs (AMD EPYC).", "the phases, bands and saddle relaxed again in LDA, in our DFT code, with steps from PET-MAD (96 atoms): 716 s on 8 vCPUs (AMD EPYC).", "LDA single points in our DFT code, with a search for lower electronic states (96 atoms): 284 s on 8 vCPUs (Intel Xeon).", "HSE06 single points in our DFT code, with a search for lower electronic states (96 atoms): 1,497 s on 16 vCPUs (Intel Xeon)."]}